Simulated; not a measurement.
{"formula": "Ru4PdAl5", "space_group": "P4/mmm", "property": "electric field gradients and quadrupole couplings", "method": {"name": "r²SCAN", "program": "our DFT code", "known_error": "In our tests on 74 crystals, 83 quadrupole couplings of various elements lay typically 10% from the measured ones, and within 25% four times in five, though small ones can be far off."}, "notes": ["The gradients are for atoms at rest. Vzz is the tensor's principal value of largest size. A coupling is the size of eQVzz/h, for the isotope's tabulated quadrupole moment Q (Stone, IAEA, INDC(NDS)-0833, 2021). A site's number counts its element's sites in the structure's order.", "The gradient at Pd is what is left of large parts that cancel. In our repeats of gradients over 0.3 × 10²¹ V/m² that passed our other checks, our DFT code's and VASP's sizes differed by over a quarter at 3 of 36 sites of Pd and 12 of 55 of Pt."], "caution": "Some of these results are doubtful; see the notes after them.", "values": {"sites": {"Ru1": {"Vzz_1e21_V_per_m2": 3.51, "asymmetry": 0.0, "isotope": "101Ru", "quadrupole_coupling_size_MHz": 39.1, "highest_NQR_line_MHz": 11.7}, "Ru2": {"Vzz_1e21_V_per_m2": null}, "Pd": {"Vzz_1e21_V_per_m2": -5.82, "asymmetry": 0.0, "isotope": "105Pd", "quadrupole_coupling_size_MHz": 92.9, "highest_NQR_line_MHz": 27.9}, "Al1": {"Vzz_1e21_V_per_m2": -0.02}, "Al2": {"Vzz_1e21_V_per_m2": 0.87, "asymmetry": 0.0, "Vzz_axis": "along c", "isotope": "27Al", "quadrupole_coupling_size_MHz": 3.08, "highest_NQR_line_MHz": 0.925}, "Al3": {"Vzz_1e21_V_per_m2": -0.06, "asymmetry": 0.0, "Vzz_axis": "along c (towards a neighbouring Al)", "isotope": "27Al", "quadrupole_coupling_size_MHz": 0.222, "highest_NQR_line_MHz": 0.067}}}, "structure": {"cell": {"a": 3.003, "c": 14.886}, "sites": [["Ru", "2g", 0, 0, 0.2002], ["Ru", "2g", 0, 0, 0.4006], ["Pd", "1a", 0, 0, 0], ["Al", "1d", 0.5, 0.5, 0.5], ["Al", "2h", 0.5, 0.5, 0.109], ["Al", "2h", 0.5, 0.5, 0.3013]], "relaxed_in": "r²SCAN", "starting_structure": "a calculated one from the Alexandria database"}, "ground_state": {"method": "r²SCAN", "program": "our DFT code", "energy_above_hull_meV_per_atom": 24, "magnetic_order": "none"}, "notes_on_the_results": {"notes": ["In 10²¹ V/m², Vzz comes out as −0.81 (asymmetry 0.00) at Ru2. That isn't given as a value, since it changes much with the k-points.", "At Al1, a coarser mesh of k-points changes the gradient by 131%.", "At Al3, a coarser mesh of k-points changes the gradient by 30%.", "By Löwdin's projections, Al1's p orbital along the axis of Vzz holds 0.71 electrons, and the two across it 0.71 each on average; Al2's p orbital along the axis of Vzz holds 0.70 electrons, and the two across it 0.73 each on average; Al3's p orbital along the axis of Vzz holds 0.71 electrons, and the two across it 0.71 each on average. These counts move charge from anions to cations, so they compare only between sites with like neighbours, and to about 0.03 electron. In our tests an imbalance of under 0.2 electron followed the gradient poorly.", "At Ru1 and Pd, a coarser mesh of k-points may change the gradient by up to a quarter, or by 0.04 × 10²¹ V/m² where it is small.", "At Al1 the asymmetry comes out as 0.00, with Vzz along c, and 27Al's coupling and highest NQR line as 0.082 and 0.025 MHz. Only Vzz is given as a value, and it shows only that the gradient is near zero, since in a metal so small a one may be mostly the k-mesh's noise."]}, "run_times": {"this_property": ["Our DFT code, r²SCAN single point with electric field gradients (10 atoms, 2,888 k-points): 11 s on 16 vCPUs (AMD EPYC).", "Our DFT code, r²SCAN single point with electric field gradients (10 atoms, 1,350 k-points): 22 s on 4 vCPUs (AMD EPYC).", "Our DFT code, r²SCAN single point (10 atoms, 676 k-points): 19 s on 4 vCPUs (AMD EPYC).", "Together these used 5.7 vCPU-minutes."]}}